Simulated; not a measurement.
{"formula": "NiFe2Cl8", "space_group": "C2/m", "property": "refractive index and optical absorption", "method": {"name": "r²SCAN+U+rVV10 by independent particles, moved to HSE06's gap, without excitons, local fields, phonons or spin–orbit coupling", "program": "dft", "known_error": "We have no test on magnets, and in our tests on 54 other crystals with direct gaps over 1.2 eV, it missed the refractive index measured below the gap by 3% on average."}, "notes": ["In a magnet one shift for all transitions is crude, and those within an ion's own shell, which colour many such crystals, are missing. Local fields would lower the index and the absorption most for light polarised perpendicular to its chains.", "The onsets share the error of HSE06's gap. In our tests on 44 magnetic insulators of 3d metals, HSE06 missed the measured gap, mostly an edge of absorption, by 0.7 eV on average, and was usually too wide.", "The remaining notes are on the crystal's structure and ground state.", "In our tests on five chlorides and bromides, the gap in r²SCAN with a U was up to 1.5 eV too narrow.", "r²SCAN+U+rVV10 can choose the wrong magnetic order, or give one to a crystal that really has none."], "caution": "The crystal's structure or ground state is in some doubt; see the notes after the results.", "values": {"refractive_index_at_long_wavelengths": 1.91, "electronic_permittivity": 3.64, "refractive_index_at_589_nm": 2.0, "refractive_index_at_589_nm_by_polarisation": {"along b": 1.88, "at 6° from c": 2.02, "nearly perpendicular to the bc plane": 2.08}, "birefringence_at_long_wavelengths": 0.155, "birefringence_at_589_nm": 0.203, "abbe_number": 12, "onset_of_direct_absorption_at_1_per_μm_eV": 3.39, "onset_above_band_gap_eV": 0.08, "onset_of_direct_absorption_at_10_per_μm_eV": 3.54, "direct_absorption_at_589_nm_per_μm": 0, "efficiency_of_an_ideal_solar_cell_0.5_μm_thick_by_direct_absorption_percent": 1.8}, "structure": {"cell": {"a": 12.577, "b": 7.336, "c": 5.904, "beta": 92.79}, "sites": [["Ni", "2a", 0, 0, 0], ["Fe", "4i", 0.1713, 0, 0.6183], ["Cl", "4i", 0.1626, 0, 0.2403], ["Cl", "4i", 0.337, 0, 0.7234], ["Cl", "8j", 0.0799, 0.2289, 0.7688]], "relaxed_in": "r²SCAN+U+rVV10 (U = 2.4 eV on Ni and 2.5 eV on Fe)", "starting_structure": "a calculated one from the Alexandria database"}, "ground_state": {"method": "r²SCAN+U+rVV10", "program": "dft", "energy_above_hull_meV_per_atom": 70, "magnetic_order": "antiferromagnetic"}, "notes_on_the_results": {"notes": ["Every transition is moved up by 0.81 eV, which makes the least direct gap 3.34 eV, as in HSE06. The band gap in HSE06 is 3.31 eV, and without phonons nothing is absorbed between the two.", "The transition across r²SCAN+U+rVV10's least direct gap is forbidden or nearly so: its Kane energy 2|p|²/m is under 0.01 eV. The first transition at that point whose mean Kane energy is 1 eV or more lies 2.44 eV higher.", "The polarisations' onsets lie close together: their spread, from where one reaches 1 per μm to where all do, is 0.07 eV.", "Up to 10 eV, the mean ε₂, smoothed by 0.1 eV, has peaks of 4.1 at 3.7 eV, 2.7 at 5.7 eV, 1.4 at 6.7 eV and 1.0 at 7.6 eV.", "The remaining notes are on the crystal's structure and ground state.", "The crystal's relaxation moved far from the starting structure."]}, "run_times": {"this_property": ["HSE06 single point with band energies (22 atoms, 18 k-points, bands at 7 k-points, spin-polarised): 62 s on 16 vCPUs (Intel Xeon).", "r²SCAN+U+rVV10 single point with independent-particle optics (22 atoms, 80 k-points, 40-point k-mesh for the optics, 235 bands, k·p interpolation between the k-points, spin-polarised): 2.1 min on 16 vCPUs (Intel Xeon).", "r²SCAN+U+rVV10 single point with independent-particle optics (22 atoms, 80 k-points, 1 k-point for the optics, 74 empty bands, spin-polarised): 1.9 min on 16 vCPUs (Intel Xeon).", "Together these used 80 vCPU-minutes."]}}